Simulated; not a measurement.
{"formula": "CsErZnTe3", "space_group": "Cmcm", "property": "the gap in a hybrid made for molecules, with unscreened exchange at long range", "method": {"name": "a long-range corrected hybrid, starting from the crystal as relaxed in r²SCAN+rVV10", "program": "dft", "settings": {"hybrid": "LC-wPBE"}, "run_in": "LC-ωPBE", "as_run": ["The DFT code calculated the crystal as relaxed in r²SCAN+rVV10, with no atom moved, in LC-ωPBE, which has no exact exchange at short range and 100% at long range, on PBE."], "in_general": "CAM-B3LYP (Yanai et al., 2004) and LC-ωPBE (Vydrov and Scuseria, 2006) lack a crystal's screening. Spin–orbit coupling and zero-point motion are left out. Allowing for those, in our tests CAM-B3LYP's gaps were 1 to 3 eV too wide in semiconductors and main-group oxides, and LC-ωPBE's 4 to 5, reaching 5 and 7 with partly filled d shells. CAM-B3LYP was within about 1 eV in alkali halides and alkaline-earth fluorides. The DFT code gives the levels and the moments. Our own scripts find the band edges, taking levels between the k-mesh's points from a like hybrid of shorter range.", "caveats": ["The 4f electrons of Er are held in the core, so these bands lack their levels, some of which may really lie inside a gap.", "Spin–orbit coupling, which is left out, may narrow this gap. In our tests on 257 tellurides, pooled over methods from PBE and r²SCAN to hybrids and G₀W₀, it took 0.2 eV off the gap in the median, and up to 0.6.", "Our PAW files hold the 4f electrons of Er in the core, as those of a trivalent ion, so its 4f moments and levels are left out unless a method treats that shell by name."]}, "notes": ["The DFT code calculated the crystal as relaxed in r²SCAN+rVV10, with no atom moved, in LC-ωPBE, which has no exact exchange at short range and 100% at long range, on PBE.", "The 4f electrons of Er are held in the core, so these bands lack their levels, some of which may really lie inside a gap."], "structure": {"cell": {"a": 4.353, "b": 16.746, "c": 11.537}, "sites": [["Cs", "4c", 0, 0.2552, 0.25], ["Er", "4a", 0, 0, 0], ["Zn", "4c", 0, 0.5402, 0.25], ["Te", "4c", 0, 0.942, 0.25], ["Te", "8f", 0, 0.3779, 0.5555]], "relaxed_in": "r²SCAN+rVV10", "starting_structure": "a measured one from the Crystallography Open Database"}, "values": {"band_gap_by_LC-ωPBE_in_eV": 6.35}, "notes_on_the_results": {"notes": ["Band gap (LC-ωPBE): 6.35 eV, indirect, from Γ to the zone-boundary point k = (0, 1, 0). The least direct gap is 6.41 eV, at Γ. Spin–orbit coupling, which is left out, may narrow this gap. In our tests on 257 tellurides, pooled over methods from PBE and r²SCAN to hybrids and G₀W₀, it took 0.2 eV off the gap in the median, and up to 0.6. r²SCAN+rVV10's own gap is 1.71 eV, and direct. Here k is in the reciprocal axes of the conventional cell."]}, "run_times": {"this_calculation": ["LC-ωPBE single point (12 atoms, 24 k-points): 2.9 min on 16 vCPUs (AMD EPYC).", "The DFT code, double-range-separated hybrid single point with band energies (12 atoms, 24 k-points, bands at 3 k-points): 2.0 min on 16 vCPUs (AMD EPYC).", "Together these used 79 vCPU-minutes."]}}